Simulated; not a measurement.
{"formula": "Ca2MgSi2O7", "space_group": "P2_1/c", "property": "infrared spectrum", "method": {"name": "r²SCAN, from the harmonic vibrations at Γ and the Born charges", "program": "dft", "known_error": "In our tests of r²SCAN on 200 measured infrared and Raman lines of 41 crystals, half of the frequencies were within 1.6% and nine in ten within 7%, soft ones worst, but no intensity was compared with a measurement."}, "notes": ["By symmetry, the optical modes are 36Ag + 36Bg, seen in Raman spectra alone; and 35Au + 34Bu, seen in infrared spectra alone.", "Only a few kinds of bond are examined in naming a mode's motion, so it may also stretch others.", "The lines are at their harmonic, transverse frequencies. Stability away from Γ wasn't calculated. Intensities are areas, averaged over directions and for a mole of the formula as it's written. A relative one has the largest as 100, and is null where symmetry forbids the line. Brackets give the direction of the field that is absorbed. Only the main shares of the kinetic energy are given.", "The remaining notes are on the crystal's structure and ground state.", "The gap in r²SCAN is typically 20 to 30% too narrow, by our tests."], "caution": "Some of these results are doubtful; see the notes after them.", "values": {"infrared_active_lines": 69, "strongest_line_cm-1": 922, "its_intensity_km_per_mol": 619, "total_intensity_km_per_mol": 7506, "highest_polar_longitudinal_frequency_cm-1": 1064, "lines": [{"frequency_cm-1": 65, "symmetry": "Ag", "relative_intensity": null, "raman_active": true, "kinetic_energy": "Ca 79%"}, {"frequency_cm-1": 68, "symmetry": "Au (∥ b)", "relative_intensity": 16, "raman_active": false, "kinetic_energy": "Ca 71%, O 18%"}, {"frequency_cm-1": 85, "symmetry": "Bg", "relative_intensity": null, "raman_active": true, "kinetic_energy": "Ca 47%, O 42%"}, {"frequency_cm-1": 90, "symmetry": "Bu (⊥ b)", "relative_intensity": 10, "raman_active": false, "kinetic_energy": "O 69%, Ca 17%"}, {"frequency_cm-1": 95, "symmetry": "Bu (⊥ b)", "relative_intensity": 2, "raman_active": false, "kinetic_energy": "Ca 52%, O 42%"}, {"frequency_cm-1": 107, "symmetry": "Ag", "relative_intensity": null, "raman_active": true, "kinetic_energy": "O 43%, Mg 26%, Ca 20%"}, {"frequency_cm-1": 108, "symmetry": "Au (∥ b)", "relative_intensity": 7, "raman_active": false, "kinetic_energy": "Ca 50%, O 41%"}, {"frequency_cm-1": 115, "symmetry": "Bg", "relative_intensity": null, "raman_active": true, "kinetic_energy": "Ca 44%, O 43%"}, {"frequency_cm-1": 124, "symmetry": "Ag", "relative_intensity": null, "raman_active": true, "kinetic_energy": "O 60%, Si 23%, Ca 16%"}, {"frequency_cm-1": 129, "symmetry": "Bu (⊥ b)", "relative_intensity": 3, "raman_active": false, "kinetic_energy": "O 48%, Si 24%, Mg 17%", "motion": "shifts Si₂O₇ groups"}, {"frequency_cm-1": 129, "symmetry": "Au (∥ b)", "relative_intensity": 2, "raman_active": false, "kinetic_energy": "O 43%, Ca 39%"}, {"frequency_cm-1": 133, "symmetry": "Bg", "relative_intensity": null, "raman_active": true, "kinetic_energy": "Ca 38%, O 29%, Mg 23%"}, {"frequency_cm-1": 133, "symmetry": "Au (∥ b)", "relative_intensity": 4, "raman_active": false, "kinetic_energy": "Ca 50%, O 40%"}, {"frequency_cm-1": 134, "symmetry": "Bu (⊥ b)", "relative_intensity": 9, "raman_active": false, "kinetic_energy": "Ca 75%, O 20%"}, {"frequency_cm-1": 140, "symmetry": "Bg", "relative_intensity": null, "raman_active": true, "kinetic_energy": "O 57%, Ca 25%, Si 16%"}, {"frequency_cm-1": 143, "symmetry": "Ag", "relative_intensity": null, "raman_active": true, "kinetic_energy": "Ca 55%, O 34%"}, {"frequency_cm-1": 148, "symmetry": "Ag", "relative_intensity": null, "raman_active": true, "kinetic_energy": "O 65%, Si 19%"}, {"frequency_cm-1": 151, "symmetry": "Au (∥ b)", "relative_intensity": 15, "raman_active": false, "kinetic_energy": "O 68%"}, {"frequency_cm-1": 152, "symmetry": "Bg", "relative_intensity": null, "raman_active": true, "kinetic_energy": "O 48%, Si 18%, Ca 17%"}, {"frequency_cm-1": 160, "symmetry": "Au (∥ b)", "relative_intensity": 0, "raman_active": false, "kinetic_energy": "O 43%, Ca 30%, Si 20%"}, {"frequency_cm-1": 161, "symmetry": "Bg", "relative_intensity": null, "raman_active": true, "kinetic_energy": "O 40%, Ca 37%, Si 22%"}, {"frequency_cm-1": 163, "symmetry": "Bu (⊥ b)", "relative_intensity": 8, "raman_active": false, "kinetic_energy": "Ca 46%, O 42%"}, {"frequency_cm-1": 165, "symmetry": "Ag", "relative_intensity": null, "raman_active": true, "kinetic_energy": "Ca 71%, O 19%"}, {"frequency_cm-1": 176, "symmetry": "Ag", "relative_intensity": null, "raman_active": true, "kinetic_energy": "O 58%, Ca 25%", "motion": "turns Si₂O₇ groups"}, {"frequency_cm-1": 178, "symmetry": "Bg", "relative_intensity": null, "raman_active": true, "kinetic_energy": "Ca 58%, O 25%"}, {"frequency_cm-1": 180, "symmetry": "Bu (⊥ b)", "relative_intensity": 4, "raman_active": false, "kinetic_energy": "O 68%, Ca 22%"}, {"frequency_cm-1": 184, "symmetry": "Au (∥ b)", "relative_intensity": 15, "raman_active": false, "kinetic_energy": "O 64%, Si 19%"}, {"frequency_cm-1": 188, "symmetry": "Bg", "relative_intensity": null, "raman_active": true, "kinetic_energy": "O 49%, Ca 43%"}, {"frequency_cm-1": 189, "symmetry": "Ag", "relative_intensity": null, "raman_active": true, "kinetic_energy": "Ca 46%, O 29%, Si 22%"}, {"frequency_cm-1": 190, "symmetry": "Au (∥ b)", "relative_intensity": 0, "raman_active": false, "kinetic_energy": "O 56%, Si 19%, Ca 16%", "motion": "turns Si₂O₇ groups"}, {"frequency_cm-1": 198, "symmetry": "Bg", "relative_intensity": null, "raman_active": true, "kinetic_energy": "O 52%, Ca 31%"}, {"frequency_cm-1": 200, "symmetry": "Ag", "relative_intensity": null, "raman_active": true, "kinetic_energy": "Ca 38%, O 30%, Mg 23%"}, {"frequency_cm-1": 200, "symmetry": "Bu (⊥ b)", "relative_intensity": 34, "raman_active": false, "kinetic_energy": "Ca 70%, O 17%"}, {"frequency_cm-1": 206, "symmetry": "Au (∥ b)", "relative_intensity": 0, "raman_active": false, "kinetic_energy": "Ca 64%, O 22%"}, {"frequency_cm-1": 207, "symmetry": "Bu (⊥ b)", "relative_intensity": 17, "raman_active": false, "kinetic_energy": "O 63%, Ca 29%"}, {"frequency_cm-1": 208, "symmetry": "Ag", "relative_intensity": null, "raman_active": true, "kinetic_energy": "O 44%, Ca 38%"}, {"frequency_cm-1": 218, "symmetry": "Bg", "relative_intensity": null, "raman_active": true, "kinetic_energy": "O 42%, Ca 39%"}, {"frequency_cm-1": 223, "symmetry": "Ag", "relative_intensity": null, "raman_active": true, "kinetic_energy": "Ca 51%, O 31%"}, {"frequency_cm-1": 225, "symmetry": "Bg", "relative_intensity": null, "raman_active": true, "kinetic_energy": "Ca 39%, O 30%, Mg 16%"}, {"frequency_cm-1": 235, "symmetry": "Au (∥ b)", "relative_intensity": 21, "raman_active": false, "kinetic_energy": "Ca 46%, O 39%"}, {"frequency_cm-1": 236, "symmetry": "Ag", "relative_intensity": null, "raman_active": true, "kinetic_energy": "O 71%", "motion": "bends Si₂O₇ groups"}, {"frequency_cm-1": 238, "symmetry": "Bu (⊥ b)", "relative_intensity": 4, "raman_active": false, "kinetic_energy": "O 69%, Si 21%", "motion": "turns Si₂O₇ groups"}, {"frequency_cm-1": 240, "symmetry": "Au (∥ b)", "relative_intensity": 0, "raman_active": false, "kinetic_energy": "O 60%, Ca 28%"}, {"frequency_cm-1": 245, "symmetry": "Bu (⊥ b)", "relative_intensity": 18, "raman_active": false, "kinetic_energy": "Ca 40%, O 37%, Mg 17%"}, {"frequency_cm-1": 246, "symmetry": "Bg", "relative_intensity": null, "raman_active": true, "kinetic_energy": "O 73%, Ca 20%", "motion": "bends Si₂O₇ groups"}, {"frequency_cm-1": 247, "symmetry": "Ag", "relative_intensity": null, "raman_active": true, "kinetic_energy": "Ca 57%, O 34%"}, {"frequency_cm-1": 250, "symmetry": "Au (∥ b)", "relative_intensity": 0, "raman_active": false, "kinetic_energy": "O 45%, Ca 42%"}, {"frequency_cm-1": 256, "symmetry": "Ag", "relative_intensity": null, "raman_active": true, "kinetic_energy": "O 71%"}, {"frequency_cm-1": 257, "symmetry": "Bg", "relative_intensity": null, "raman_active": true, "kinetic_energy": "O 58%, Ca 28%"}, {"frequency_cm-1": 264, "symmetry": "Bu (⊥ b)", "relative_intensity": 5, "raman_active": false, "kinetic_energy": "O 49%, Ca 40%"}, {"frequency_cm-1": 270, "symmetry": "Au (∥ b)", "relative_intensity": 0, "raman_active": false, "kinetic_energy": "Ca 52%, O 31%"}, {"frequency_cm-1": 275, "symmetry": "Au (∥ b)", "relative_intensity": 18, "raman_active": false, "kinetic_energy": "O 63%, Si 15%"}, {"frequency_cm-1": 280, "symmetry": "Ag", "relative_intensity": null, "raman_active": true, "kinetic_energy": "O 64%, Mg 18%", "motion": "bends Si₂O₇ groups"}, {"frequency_cm-1": 283, "symmetry": "Bg", "relative_intensity": null, "raman_active": true, "kinetic_energy": "Ca 45%, O 35%"}, {"frequency_cm-1": 287, "symmetry": "Bg", "relative_intensity": null, "raman_active": true, "kinetic_energy": "O 67%", "motion": "bends Si₂O₇ groups"}, {"frequency_cm-1": 294, "symmetry": "Bu (⊥ b)", "relative_intensity": 11, "raman_active": false, "kinetic_energy": "O 39%, Mg 34%, Ca 19%"}, {"frequency_cm-1": 305, "symmetry": "Bu (⊥ b)", "relative_intensity": 11, "raman_active": false, "kinetic_energy": "Ca 55%, O 40%"}, {"frequency_cm-1": 313, "symmetry": "Au (∥ b)", "relative_intensity": 0, "raman_active": false, "kinetic_energy": "O 61%, Ca 20%, Si 18%"}, {"frequency_cm-1": 315, "symmetry": "Ag", "relative_intensity": null, "raman_active": true, "kinetic_energy": "O 69%, Mg 16%", "motion": "bends Si₂O₇ groups"}, {"frequency_cm-1": 318, "symmetry": "Bu (⊥ b)", "relative_intensity": 45, "raman_active": false, "kinetic_energy": "O 59%, Ca 28%"}, {"frequency_cm-1": 322, "symmetry": "Bg", "relative_intensity": null, "raman_active": true, "kinetic_energy": "O 48%, Ca 40%"}, {"frequency_cm-1": 323, "symmetry": "Ag", "relative_intensity": null, "raman_active": true, "kinetic_energy": "O 82%", "motion": "bends Si₂O₇ groups"}, {"frequency_cm-1": 334, "symmetry": "Au (∥ b)", "relative_intensity": 0, "raman_active": false, "kinetic_energy": "O 76%", "motion": "bends Si₂O₇ groups"}, {"frequency_cm-1": 337, "symmetry": "Ag", "relative_intensity": null, "raman_active": true, "kinetic_energy": "O 62%, Ca 25%"}, {"frequency_cm-1": 337, "symmetry": "Bu (⊥ b)", "relative_intensity": 12, "raman_active": false, "kinetic_energy": "O 65%, Si 19%", "motion": "bends Si₂O₇ groups"}, {"frequency_cm-1": 343, "symmetry": "Au (∥ b)", "relative_intensity": 1, "raman_active": false, "kinetic_energy": "O 65%", "motion": "bends Si₂O₇ groups"}, {"frequency_cm-1": 345, "symmetry": "Bg", "relative_intensity": null, "raman_active": true, "kinetic_energy": "O 59%, Si 19%", "motion": "bends Si₂O₇ groups"}, {"frequency_cm-1": 351, "symmetry": "Bg", "relative_intensity": null, "raman_active": true, "kinetic_energy": "O 56%, Mg 28%, Si 15%"}, {"frequency_cm-1": 370, "symmetry": "Bu (⊥ b)", "relative_intensity": 2, "raman_active": false, "kinetic_energy": "O 60%, Mg 31%"}, {"frequency_cm-1": 371, "symmetry": "Bu (⊥ b)", "relative_intensity": 5, "raman_active": false, "kinetic_energy": "O 70%, Mg 16%", "motion": "bends Si₂O₇ groups"}, {"frequency_cm-1": 374, "symmetry": "Au (∥ b)", "relative_intensity": 6, "raman_active": false, "kinetic_energy": "O 77%", "motion": "bends Si₂O₇ groups"}, {"frequency_cm-1": 384, "symmetry": "Bg", "relative_intensity": null, "raman_active": true, "kinetic_energy": "O 85%", "motion": "bends Si₂O₇ groups"}, {"frequency_cm-1": 387, "symmetry": "Bg", "relative_intensity": null, "raman_active": true, "kinetic_energy": "O 58%, Mg 23%", "motion": "bends Si₂O₇ groups"}, {"frequency_cm-1": 389, "symmetry": "Au (∥ b)", "relative_intensity": 34, "raman_active": false, "kinetic_energy": "O 55%, Mg 33%"}, {"frequency_cm-1": 389, "symmetry": "Ag", "relative_intensity": null, "raman_active": true, "kinetic_energy": "O 44%, Mg 34%"}, {"frequency_cm-1": 390, "symmetry": "Ag", "relative_intensity": null, "raman_active": true, "kinetic_energy": "O 84%", "motion": "bends Si₂O₇ groups"}, {"frequency_cm-1": 424, "symmetry": "Bu (⊥ b)", "relative_intensity": 0, "raman_active": false, "kinetic_energy": "O 67%, Mg 20%", "motion": "bends Si₂O₇ groups"}, {"frequency_cm-1": 441, "symmetry": "Bu (⊥ b)", "relative_intensity": 38, "raman_active": false, "kinetic_energy": "O 78%, Si 16%", "motion": "bends Si₂O₇ groups"}, {"frequency_cm-1": 444, "symmetry": "Ag", "relative_intensity": null, "raman_active": true, "kinetic_energy": "O 75%, Si 19%", "motion": "bends Si₂O₇ groups"}, {"frequency_cm-1": 445, "symmetry": "Bg", "relative_intensity": null, "raman_active": true, "kinetic_energy": "O 70%, Si 20%", "motion": "bends Si₂O₇ groups"}, {"frequency_cm-1": 448, "symmetry": "Au (∥ b)", "relative_intensity": 15, "raman_active": false, "kinetic_energy": "O 70%, Si 21%", "motion": "bends Si₂O₇ groups"}, {"frequency_cm-1": 458, "symmetry": "Bu (⊥ b)", "relative_intensity": 1, "raman_active": false, "kinetic_energy": "O 68%, Si 29%", "motion": "bends Si₂O₇ groups"}, {"frequency_cm-1": 468, "symmetry": "Bu (⊥ b)", "relative_intensity": 14, "raman_active": false, "kinetic_energy": "O 72%", "motion": "bends Si₂O₇ groups"}, {"frequency_cm-1": 468, "symmetry": "Bg", "relative_intensity": null, "raman_active": true, "kinetic_energy": "O 77%, Si 17%", "motion": "bends Si₂O₇ groups"}, {"frequency_cm-1": 474, "symmetry": "Au (∥ b)", "relative_intensity": 16, "raman_active": false, "kinetic_energy": "O 84%", "motion": "bends Si₂O₇ groups"}, {"frequency_cm-1": 475, "symmetry": "Ag", "relative_intensity": null, "raman_active": true, "kinetic_energy": "O 72%", "motion": "bends Si₂O₇ groups"}, {"frequency_cm-1": 476, "symmetry": "Au (∥ b)", "relative_intensity": 0, "raman_active": false, "kinetic_energy": "O 72%, Si 18%", "motion": "bends Si₂O₇ groups"}, {"frequency_cm-1": 490, "symmetry": "Bg", "relative_intensity": null, "raman_active": true, "kinetic_energy": "O 80%", "motion": "bends Si₂O₇ groups"}, {"frequency_cm-1": 494, "symmetry": "Bu (⊥ b)", "relative_intensity": 3, "raman_active": false, "kinetic_energy": "O 63%, Mg 18%, Si 17%", "motion": "bends Si₂O₇ groups"}, {"frequency_cm-1": 499, "symmetry": "Ag", "relative_intensity": null, "raman_active": true, "kinetic_energy": "O 77%", "motion": "bends Si₂O₇ groups"}, {"frequency_cm-1": 512, "symmetry": "Au (∥ b)", "relative_intensity": 25, "raman_active": false, "kinetic_energy": "O 63%, Si 28%", "motion": "bends Si₂O₇ groups"}, {"frequency_cm-1": 512, "symmetry": "Ag", "relative_intensity": null, "raman_active": true, "kinetic_energy": "O 58%, Si 26%", "motion": "bends Si₂O₇ groups"}, {"frequency_cm-1": 519, "symmetry": "Bg", "relative_intensity": null, "raman_active": true, "kinetic_energy": "O 69%, Si 15%", "motion": "bends Si₂O₇ groups"}, {"frequency_cm-1": 520, "symmetry": "Bu (⊥ b)", "relative_intensity": 26, "raman_active": false, "kinetic_energy": "O 83%", "motion": "bends Si₂O₇ groups"}, {"frequency_cm-1": 538, "symmetry": "Ag", "relative_intensity": null, "raman_active": true, "kinetic_energy": "O 70%, Mg 17%", "motion": "bends Si₂O₇ groups"}, {"frequency_cm-1": 544, "symmetry": "Au (∥ b)", "relative_intensity": 0, "raman_active": false, "kinetic_energy": "O 68%, Mg 22%", "motion": "bends Si₂O₇ groups"}, {"frequency_cm-1": 552, "symmetry": "Bg", "relative_intensity": null, "raman_active": true, "kinetic_energy": "O 71%, Mg 19%", "motion": "bends Si₂O₇ groups"}, {"frequency_cm-1": 558, "symmetry": "Ag", "relative_intensity": null, "raman_active": true, "kinetic_energy": "O 79%", "motion": "bends Si₂O₇ groups"}, {"frequency_cm-1": 561, "symmetry": "Au (∥ b)", "relative_intensity": 14, "raman_active": false, "kinetic_energy": "O 82%", "motion": "bends Si₂O₇ groups"}, {"frequency_cm-1": 570, "symmetry": "Bg", "relative_intensity": null, "raman_active": true, "kinetic_energy": "O 75%, Mg 16%", "motion": "bends Si₂O₇ groups"}, {"frequency_cm-1": 572, "symmetry": "Bu (⊥ b)", "relative_intensity": 11, "raman_active": false, "kinetic_energy": "O 72%, Mg 17%", "motion": "bends Si₂O₇ groups"}, {"frequency_cm-1": 574, "symmetry": "Au (∥ b)", "relative_intensity": 0, "raman_active": false, "kinetic_energy": "O 64%, Mg 23%", "motion": "bends Si₂O₇ groups"}, {"frequency_cm-1": 578, "symmetry": "Bg", "relative_intensity": null, "raman_active": true, "kinetic_energy": "O 69%, Si 22%", "motion": "bends Si₂O₇ groups"}, {"frequency_cm-1": 578, "symmetry": "Ag", "relative_intensity": null, "raman_active": true, "kinetic_energy": "O 71%, Si 21%", "motion": "bends Si₂O₇ groups"}, {"frequency_cm-1": 592, "symmetry": "Bu (⊥ b)", "relative_intensity": 44, "raman_active": false, "kinetic_energy": "O 67%, Si 19%", "motion": "bends Si₂O₇ groups"}, {"frequency_cm-1": 614, "symmetry": "Bu (⊥ b)", "relative_intensity": 15, "raman_active": false, "kinetic_energy": "O 64%, Mg 24%", "motion": "bends Si₂O₇ groups"}, {"frequency_cm-1": 615, "symmetry": "Au (∥ b)", "relative_intensity": 0, "raman_active": false, "kinetic_energy": "O 59%, Mg 25%, Si 16%", "motion": "bends Si₂O₇ groups"}, {"frequency_cm-1": 629, "symmetry": "Ag", "relative_intensity": null, "raman_active": true, "kinetic_energy": "O 59%, Mg 28%", "motion": "bends Si₂O₇ groups"}, {"frequency_cm-1": 634, "symmetry": "Bg", "relative_intensity": null, "raman_active": true, "kinetic_energy": "O 72%, Mg 21%", "motion": "bends Si₂O₇ groups"}, {"frequency_cm-1": 689, "symmetry": "Bu (⊥ b)", "relative_intensity": 18, "raman_active": false, "kinetic_energy": "O 58%, Si 41%", "motion": "stretches Si–O symmetrically"}, {"frequency_cm-1": 697, "symmetry": "Au (∥ b)", "relative_intensity": 3, "raman_active": false, "kinetic_energy": "O 60%, Si 38%", "motion": "stretches Si–O symmetrically"}, {"frequency_cm-1": 706, "symmetry": "Ag", "relative_intensity": null, "raman_active": true, "kinetic_energy": "O 63%, Si 36%", "motion": "stretches Si–O symmetrically"}, {"frequency_cm-1": 709, "symmetry": "Bg", "relative_intensity": null, "raman_active": true, "kinetic_energy": "O 56%, Si 40%", "motion": "stretches Si–O symmetrically"}, {"frequency_cm-1": 842, "symmetry": "Au (∥ b)", "relative_intensity": 58, "raman_active": false, "kinetic_energy": "O 81%, Si 18%", "motion": "stretches Si–O"}, {"frequency_cm-1": 846, "symmetry": "Bg", "relative_intensity": null, "raman_active": true, "kinetic_energy": "O 82%, Si 17%", "motion": "stretches Si–O"}, {"frequency_cm-1": 846, "symmetry": "Ag", "relative_intensity": null, "raman_active": true, "kinetic_energy": "O 82%, Si 17%", "motion": "stretches Si–O"}, {"frequency_cm-1": 847, "symmetry": "Bu (⊥ b)", "relative_intensity": 28, "raman_active": false, "kinetic_energy": "O 81%, Si 18%", "motion": "stretches Si–O"}, {"frequency_cm-1": 899, "symmetry": "Bu (⊥ b)", "relative_intensity": 78, "raman_active": false, "kinetic_energy": "O 70%, Si 29%", "motion": "stretches Si–O"}, {"frequency_cm-1": 901, "symmetry": "Au (∥ b)", "relative_intensity": 27, "raman_active": false, "kinetic_energy": "O 67%, Si 32%", "motion": "stretches Si–O"}, {"frequency_cm-1": 908, "symmetry": "Ag", "relative_intensity": null, "raman_active": true, "kinetic_energy": "O 68%, Si 32%", "motion": "stretches Si–O"}, {"frequency_cm-1": 912, "symmetry": "Bg", "relative_intensity": null, "raman_active": true, "kinetic_energy": "O 64%, Si 35%", "motion": "stretches Si–O antisymmetrically"}, {"frequency_cm-1": 922, "symmetry": "Bu (⊥ b)", "relative_intensity": 100, "raman_active": false, "kinetic_energy": "O 78%, Si 22%", "motion": "stretches Si–O antisymmetrically"}, {"frequency_cm-1": 923, "symmetry": "Au (∥ b)", "relative_intensity": 21, "raman_active": false, "kinetic_energy": "O 86%", "motion": "stretches Si–O antisymmetrically"}, {"frequency_cm-1": 927, "symmetry": "Ag", "relative_intensity": null, "raman_active": true, "kinetic_energy": "O 80%, Si 19%", "motion": "stretches Si–O antisymmetrically"}, {"frequency_cm-1": 929, "symmetry": "Bg", "relative_intensity": null, "raman_active": true, "kinetic_energy": "O 79%, Si 20%", "motion": "stretches Si–O antisymmetrically"}, {"frequency_cm-1": 930, "symmetry": "Bu (⊥ b)", "relative_intensity": 22, "raman_active": false, "kinetic_energy": "O 59%, Si 41%", "motion": "stretches Si–O antisymmetrically"}, {"frequency_cm-1": 934, "symmetry": "Ag", "relative_intensity": null, "raman_active": true, "kinetic_energy": "O 59%, Si 41%", "motion": "stretches Si–O antisymmetrically"}, {"frequency_cm-1": 937, "symmetry": "Bg", "relative_intensity": null, "raman_active": true, "kinetic_energy": "O 71%, Si 28%", "motion": "stretches Si–O"}, {"frequency_cm-1": 940, "symmetry": "Ag", "relative_intensity": null, "raman_active": true, "kinetic_energy": "O 60%, Si 40%", "motion": "stretches Si–O antisymmetrically"}, {"frequency_cm-1": 945, "symmetry": "Au (∥ b)", "relative_intensity": 8, "raman_active": false, "kinetic_energy": "O 63%, Si 36%", "motion": "stretches Si–O"}, {"frequency_cm-1": 945, "symmetry": "Bu (⊥ b)", "relative_intensity": 94, "raman_active": false, "kinetic_energy": "O 64%, Si 35%", "motion": "stretches Si–O antisymmetrically"}, {"frequency_cm-1": 959, "symmetry": "Au (∥ b)", "relative_intensity": 5, "raman_active": false, "kinetic_energy": "O 59%, Si 41%", "motion": "stretches Si–O antisymmetrically"}, {"frequency_cm-1": 967, "symmetry": "Au (∥ b)", "relative_intensity": 80, "raman_active": false, "kinetic_energy": "O 62%, Si 38%", "motion": "stretches Si–O antisymmetrically"}, {"frequency_cm-1": 971, "symmetry": "Ag", "relative_intensity": null, "raman_active": true, "kinetic_energy": "O 59%, Si 41%", "motion": "stretches Si–O antisymmetrically"}, {"frequency_cm-1": 978, "symmetry": "Bg", "relative_intensity": null, "raman_active": true, "kinetic_energy": "O 56%, Si 43%", "motion": "stretches Si–O antisymmetrically"}, {"frequency_cm-1": 988, "symmetry": "Ag", "relative_intensity": null, "raman_active": true, "kinetic_energy": "O 58%, Si 42%", "motion": "stretches Si–O antisymmetrically"}, {"frequency_cm-1": 990, "symmetry": "Bu (⊥ b)", "relative_intensity": 76, "raman_active": false, "kinetic_energy": "O 57%, Si 42%", "motion": "stretches Si–O antisymmetrically"}, {"frequency_cm-1": 1001, "symmetry": "Bg", "relative_intensity": null, "raman_active": true, "kinetic_energy": "O 56%, Si 43%", "motion": "stretches Si–O antisymmetrically"}, {"frequency_cm-1": 1011, "symmetry": "Bu (⊥ b)", "relative_intensity": 28, "raman_active": false, "kinetic_energy": "O 59%, Si 40%", "motion": "stretches Si–O antisymmetrically"}, {"frequency_cm-1": 1012, "symmetry": "Bg", "relative_intensity": null, "raman_active": true, "kinetic_energy": "O 55%, Si 44%", "motion": "stretches Si–O antisymmetrically"}, {"frequency_cm-1": 1032, "symmetry": "Au (∥ b)", "relative_intensity": 0, "raman_active": false, "kinetic_energy": "O 52%, Si 48%", "motion": "stretches Si–O antisymmetrically"}]}, "structure": {"cell": {"a": 9.122, "b": 7.71, "c": 9.826, "beta": 121.43}, "sites": [["Ca", "4e", 0.0702, 0.2175, 0.026], ["Ca", "4e", 0.4187, 0.5536, 0.6987], ["Mg", "4e", 0.2155, 0.6052, 0.8882], ["Si", "4e", 0.1607, 0.541, 0.2878], ["Si", "4e", 0.3864, 0.2295, 0.4181], ["O", "4e", 0.0045, 0.0619, 0.6404], ["O", "4e", 0.1426, 0.5512, 0.4442], ["O", "4e", 0.179, 0.7287, 0.2243], ["O", "4e", 0.2503, 0.095, 0.2837], ["O", "4e", 0.3404, 0.0705, 0.8408], ["O", "4e", 0.3745, 0.2266, 0.5759], ["O", "4e", 0.432, 0.6856, 0.0671]], "relaxed_in": "r²SCAN", "starting_structure": "a calculated one from the Materials Project"}, "ground_state": {"method": "r²SCAN", "program": "dft", "energy_above_hull_meV_per_atom": 20, "magnetic_order": "none"}, "notes_on_the_results": {"notes": ["The second strongest line, at 945 cm⁻¹, is 94% as strong as the strongest, so a small error could make them change places.", "The Born charges, as means over directions and each element's atoms, are 2.42 for Ca, 1.97 for Mg, 2.93 for Si and −1.81 for O. A line's dipole needn't follow from the mean Born charges, since their principal values run from −2.64 to −1.23 for O."]}, "run_times": {"this_property": ["r²SCAN DFPT Γ-point phonons, permittivity and Born charges with their ground state (48 atoms, 3×3×3 k-mesh, further k-points of its own for the field's response): 2.2 min on 16 vCPUs (AMD EPYC)."]}}